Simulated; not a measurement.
{"formula": "AgCoIrF6", "space_group": "P-31c", "property": "orbital make-up of the electronic states", "method": {"name": "r²SCAN+U (U = 2.3 eV on Co), with Löwdin's projections of the states", "program": "our DFT code", "known_error": "In our tests on eleven compounds of Cr to Ni, VASP's U, which acts on other orbitals than our DFT code's, gave the d states 1 to 9 points more of the valence edge, in one made the lowest empty state another band's, and moved the d states' centre up by up to 0.4 eV and the anion's p down by up to 0.6 in the five where those were compared, while another choice of orbitals often changes a share by 10 to 60% of itself."}, "notes": ["Our DFT code projects the states on free atoms' orbitals, made orthogonal by Löwdin's method, and our own script averages over energy, so counts and shares are approximate.", "A shell's centre is the mean energy of the middle 80% of its filled states, over all its element's atoms, and its marks are the means around their 10% and 90% points. Its count includes its share of the bonds, so a formally empty shell has one too.", "What a shell has below the lowest energy that is counted, as in the 2s bands of N, O and F, is left out, so its count can be short.", "Energies are from the valence-band top, and states are counted down to −12 eV. A shell may have gaps between its marks, so its centre is a mean and needn't be a level. Weight in a distant band can pull a mark far out, and the centre too.", "The U lowers the filled states of the shell that it acts on and raises the empty ones, so these figures depend on its size.", "The shares of the highest filled and the lowest empty state are means over any states that are degenerate with them. Those within 0.3 eV can differ, since a flatter band nearby can outweigh that state.", "These states are calculated without spin–orbit coupling, which would split Ir 5d.", "The remaining notes are on the crystal's structure and ground state.", "In our tests on five chlorides and bromides, the gap in r²SCAN with a U was up to 1.5 eV too narrow. We have tested no fluoride, whose gap may be several eV too narrow.", "With spin–orbit coupling a gap in r²SCAN+U is usually too narrow, so it needn't be nearer the real one than the gap without.", "r²SCAN+U can choose the wrong magnetic order, or give one to a crystal that really has none."], "caution": "Some of these results are doubtful; see the notes after them.", "structure": {"cell": {"a": 5.429, "c": 10.118}, "sites": [["Ag", "2b", 0, 0, 0], ["Co", "2c", "1/3", "2/3", 0.25], ["Ir", "2d", "2/3", "1/3", 0.25], ["F", "12i", 0.005, 0.3572, 0.6478]], "relaxed_in": "r²SCAN+U (U = 2.3 eV on Co)", "starting_structure": "a calculated one from the Alexandria database"}, "values": {"filled_shells": {"Ag 4d": {"electrons_per_atom": 9.9, "centre_eV": -1.38, "lower_mark_eV": -2.4, "upper_mark_eV": -0.8}, "Co 3d": {"electrons_per_atom": 7.1, "centre_eV": -3.42, "lower_mark_eV": -6.7, "upper_mark_eV": -1.5}, "Ir 5d": {"electrons_per_atom": 7.0, "centre_eV": -1.81, "lower_mark_eV": -7.0, "upper_mark_eV": -0.1}, "F 2p": {"electrons_per_atom": 5.6, "centre_eV": -5.44, "lower_mark_eV": -7.1, "upper_mark_eV": -3.2}}, "shares_within_0.3_eV_of_the_valence_band_top_percent": {"Ir 5d": 71, "F 2p": 20, "Ag 4d": 6, "Co 3d": 1, "the rest": 2}, "shares_within_0.3_eV_of_the_conduction_band_bottom_percent": {"Co 3d": 14, "F 2p": 2, "Ir 5d": 1, "the rest": 83}, "shares_of_the_highest_filled_state_percent": {"Ir 5d": 60, "F 2p": 23, "Ag 4d": 15, "Co 3d": 1, "the rest": 1}, "shares_of_the_lowest_empty_state_percent": {"Co 3d": 2, "the rest": 97}}, "ground_state": {"method": "r²SCAN+U", "program": "our DFT code", "energy_above_hull_meV_per_atom": 53, "magnetic_order": "antiferromagnetic", "kind_of_order_is_decided_in_this_method": false}, "notes_on_the_results": {"notes": ["The rest of the states lies in shells that aren't named, such as most elements' outer s, or in no orbital, as between the atoms. At the conduction-band bottom it is so large that the named shells are a poor description. Most metals' empty p shells aren't projected on, so their neighbours' counts and shares take in part of that weight.", "The remaining notes are on the crystal's structure and ground state.", "The magnetic order is undecided, since the lowest states are too close to rank with confidence.", "The gap depends on the order: in r²SCAN+U and on the same k-points, another state, with a net moment of 3.0 μB per formula unit, has a gap that is 0.07 eV narrower.", "The electrons with a U may settle in several states, and this is the lowest that a search found in this cell."]}, "run_times": {"this_property": ["Our DFT code, r²SCAN+U single point with density of states (18 atoms, 108 k-points, 864-point k-mesh for the density of states, spin-polarised): 79 s on 16 vCPUs (AMD EPYC)."]}}